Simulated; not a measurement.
{"formula": "Ba3WO6", "space_group": "R-3", "property": "relaxed structure and formation energy", "method": {"name": "r²SCAN", "program": "dft", "known_error": "On oxides and halides in our tests, it missed measured formation enthalpies by 0.07 eV per atom and volumes by 1% on average. Its competing phases and elements may have used one too. Put on one zero, their energies agreed within 0.13 meV per atom in nine of ten, but about one magnetic run in fifty ended in another state."}, "notes": ["A learned potential took the relaxation's first steps, and DFT finished it. No distortion of lower symmetry was looked for, except any that an order of spins or orbitals brings, so the crystal may be unstable against one.", "The values with spin–orbit coupling rest on a further run, with no atom moved. All the others leave it out.", "The hull is built from a list of measured and predicted phases of these elements, in the same method. Most of those were relaxed by a learned potential and then loosely by DFT, which in a few left the potential's cell as it was.", "In our tests the cohesive energies of 22 transition metals missed by 0.4 eV per atom on average, and a compound carries its elements' errors in proportion.", "A label such as W1 counts that element's sites, in the structure's order.", "The formation energy is relative to bcc Ba, bcc W and O₂ molecules.", "In a wide-gap oxide of Ti, V, Nb, Ta, Mo or W, the gap in r²SCAN is typically 0 to 15% below the measured edge of absorption, by our tests."], "structure": {"cell": {"a": 10.314, "c": 12.033}, "sites": [["Ba", "18f", 0.0392, 0.269, 0.2076], ["W", "3a", 0, 0, 0], ["W", "3b", 0, 0, 0.5], ["O", "18f", 0.0245, 0.1633, 0.9059], ["O", "18f", 0.0229, 0.1674, 0.4105]], "relaxed_in": "r²SCAN", "before_relaxation": {"source": "a calculated one from the Alexandria database", "space_group": "R-3", "cell": {"a": 10.452, "c": 12.238}, "sites": [["Ba", "18f", 0.0379, 0.2677, 0.2088], ["W", "3a", 0, 0, 0], ["W", "3b", 0, 0, 0.5], ["O", "18f", 0.0243, 0.1641, 0.9056], ["O", "18f", 0.0251, 0.1692, 0.4105]]}}, "values": {"formation_energy_eV_per_atom": -2.874, "energy_above_hull_meV_per_atom": 66, "cohesive_energy_eV_per_atom": 5.99, "band_gap_eV": 3.44, "gap_is_direct": false, "least_direct_gap_eV": 3.45, "density_g_per_cm3": 6.22, "volume_Å3_per_atom": 18.47, "magnetic_order": "none", "formation_energy_with_spin_orbit_eV_per_atom": -2.868, "band_gap_with_spin_orbit_eV": 3.4, "least_direct_gap_with_spin_orbit_eV": 3.42, "dimensions_of_bonding": 3, "is_polar": false, "nearest_neighbours_Å": {"W–O": 1.94, "Ba–O": 2.63}, "neighbours": {"Ba": "6 O at 2.63 to 2.75 Å", "W1": "6 O at 1.94 Å [WO₆ octahedron]", "W2": "6 O at 1.95 Å [WO₆ octahedron]", "O1": "1 W at 1.94 Å and 3 Ba (1 at 2.64, 1 at 2.65 and 1 at 2.67 Å)", "O2": "1 W at 1.95 Å and 3 Ba (1 at 2.63, 1 at 2.68 and 1 at 2.75 Å)"}, "shortest_distances_of_other_pairs_Å": {"Ba–W": 3.6, "Ba–Ba": 3.79}, "lowest_mixture_of_other_formulas": [{"formula": "Ba2WO5", "space_group": "Pnma", "share_of_atoms": 0.8, "formation_energy_eV_per_atom": -2.951, "structure_is_from": "the Materials Project"}, {"formula": "BaO", "space_group": "Fm-3m", "share_of_atoms": 0.2, "formation_energy_eV_per_atom": -2.759, "structure_is_from": "the Materials Project"}], "energy_above_that_mixture_meV_per_atom": 39}, "notes_on_the_results": {"notes": ["Through its 6 O, Ba shares edges with 4 Ba and 2 W, and corners with 4 Ba (Ba–O–Ba 107 to 116°) and 2 W. Through its 6 O, each W shares edges with 6 Ba, and corners with 6 Ba.", "The crystal lies 66 meV per atom above another structure of this formula, one built by analogy with a form of Sr₃WO₆, in space group P1. That structure has a formation energy of −2.940 eV per atom and 16.4 Å³ per atom, and is listed with 60 atoms in its primitive cell. On its own mesh of k-points, that structure's gap is 3.3 eV in r²SCAN.", "No moments survive from a start with parallel spins.", "The band gap is indirect, from a point near k = (0.08, 0.17, 1.07) to the zone-boundary point k = (0.5, 0.5, 0). At their nearest, the two edges' k-points lie 0.21 Å⁻¹ apart. The least direct gap lies at the zone-boundary point k = (0.5, 0.5, 0). Here k is in the reciprocal axes of the conventional cell."]}, "run_times": {"relaxation_and_ground_state": ["The learned potential PET-MAD, first guess at the structure, which DFT may not use (20 atoms): 11 s on 4 vCPUs (Intel Xeon).", "r²SCAN single point, 2 runs (20 atoms): 8 s (3×3×3 k-mesh) and 19 s (32 k-points, spin-polarised) on 4 vCPUs (AMD EPYC).", "r²SCAN single point (20 atoms, 108 k-points): 8 s on 16 vCPUs (AMD EPYC).", "r²SCAN relaxation (20 atoms, 32 k-points, 5 steps): 8 s on 16 vCPUs (AMD EPYC).", "r²SCAN single point with band energies (20 atoms, 32 k-points, bands at 33 k-points): 9 s on 16 vCPUs (AMD EPYC).", "r²SCAN single point with band energies (20 atoms, 32 k-points, bands at 22 k-points): 15 s on 4 vCPUs (AMD EPYC).", "r²SCAN+SOC single point with band energies (20 atoms, 3×3×3 k-mesh, bands at 9 k-points): 13 s on 16 vCPUs (AMD EPYC).", "Together these used 14 vCPU-minutes."]}}